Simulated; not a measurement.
{"formula": "Zr6RhCu5", "space_group": "Cmmm", "property": "plasma frequency and Fermi velocity", "method": {"name": "r²SCAN", "program": "The DFT code and BoltzTraP2 26.3.1", "known_error": "In our tests on 28 metals, its plasma frequencies missed the measured ones by 13% in the median and were mostly too high, most of all in the magnets Fe and FeSn, at 1.7 and 2.6 times the measured."}, "notes": ["BoltzTraP2 interpolated the bands from 3210 irreducible k-points. The sums over the Fermi surface are at 300 K, without spin–orbit coupling. The plasma frequency is Drude's, unscreened. All electrons are taken to have one mean free path λ, which isn't calculated. Correlations that make electrons heavier are left out.", "These are the figures of the magnetic order that is given, and can change much with that order."], "caution": "The crystal's structure or ground state is in some doubt; see the notes after the results.", "structure": {"cell": {"a": 4.59, "b": 13.813, "c": 6.572}, "sites": [["Zr", "4k", 0, 0, 0.25], ["Zr", "8n", 0, 0.3327, 0.2515], ["Rh", "2b", 0.5, 0, 0], ["Cu", "2c", 0.5, 0, 0.5], ["Cu", "4i", 0, 0.1691, 0], ["Cu", "4j", 0, 0.1638, 0.5]], "relaxed_in": "r²SCAN", "starting_structure": "a calculated one from the Alexandria database"}, "values": {"plasma_frequency_eV": 3.31, "rms_fermi_velocity_1e5_m_per_s": 3.13, "resistivity_times_mean_free_path_1e-16_ohm_m2": 15.4, "lowest_plasma_frequency_eV": 3.27, "highest_plasma_frequency_eV": 3.33, "resistivity_times_mean_free_path_along_best_axis_1e-16_ohm_m2": 15.0, "resistivity_times_mean_free_path_along_worst_axis_1e-16_ohm_m2": 15.7, "spin_polarisation_of_current_percent": -31}, "ground_state": {"method": "r²SCAN", "program": "dft", "energy_above_hull_meV_per_atom": 57, "magnetic_order": "ferromagnetic", "kind_of_order_is_decided_in_this_method": false}, "notes_on_the_results": {"notes": ["The plasma frequency is 3.33 eV along a, 3.32 along b and 3.27 along c, with a root mean square of 3.31.", "The resistivity times λ is 15.0 × 10⁻¹⁶ Ω m² along a, 15.5 along b and 15.7 along c, with a harmonic mean of 15.4.", "The mean plasma frequency is 1.94 eV for the majority spin and 2.67 eV for the minority spin, which add in squares. In these sums the two spins have 0.31 and 0.42 states per eV and atom, with root-mean-square velocities of 2.83 and 3.34 × 10⁵ m/s. With one relaxation time, the current's spin polarisation is 31%, in favour of the minority spin.", "The remaining notes are on the crystal's structure and ground state.", "The magnetic order is undecided, since the lowest states are too close to rank with confidence. DFT often gives a metal weak moments that the real one lacks, so this one's may not be real."]}, "run_times": {"this_property": ["r²SCAN single point with band energies, 19 runs (12 atoms, 480 k-points, spin-polarised): from 29 s (bands at 72 k-points) to 1.7 min (bands at 378 k-points) on 16 vCPUs, summing to 20 min.", "BoltzTraP2, band interpolation and Boltzmann transport, 4 runs (12 atoms, 18 bands): from 5 s (72 irreducible k-points) to 12 s (1,134 irreducible k-points) on 4 vCPUs (AMD EPYC), summing to 29 s.", "BoltzTraP2, band interpolation and Boltzmann transport (12 atoms, 18 bands, 3,210 irreducible k-points): 50 s on 32 vCPUs (AMD EPYC).", "Together these used 5.9 vCPU-hours."]}}